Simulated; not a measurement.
{"molecule": "Si(NMe2)4", "what": "The cross section and rate for the ionisation of tetrakis(dimethylamino)silane by electrons, with its polarisability, in the gas", "formula": "C8H24N4Si", "ligands": {"NMe2": "dimethylamido"}, "about": "Each species is calculated as one molecule in vacuum, in its lowest form found. Molecules are chosen to fill series, and some have never been made.", "series": ["The ions of M(NMe2)4, in the gas", "The ions of Si(NMe2)3X, in the gas", "The ions of SiX4, in the gas", "The ions of SiH₄₋ₙ(NMe2)ₙ, in the gas", "The ions of SiMe₄₋ₙ(NMe2)ₙ, in the gas", "The ions of SiEt₄₋ₙ(NMe2)ₙ, in the gas", "The ions of SiF₄₋ₙ(NMe2)ₙ, in the gas", "The ions of SiCl₄₋ₙ(NMe2)ₙ, in the gas", "The ions of SiBr₄₋ₙ(NMe2)ₙ, in the gas", "The ions of SiI₄₋ₙ(NMe2)ₙ, in the gas", "The ions of Si(NH2)₄₋ₙ(NMe2)ₙ, in the gas", "The ions of Si(NMe2)ₙ, in the gas", "The ions of Si(NMe2)₄₋ₙ(OH)ₙ, in the gas", "The ions of Si(NMe2)₄₋ₙ(OMe)ₙ, in the gas", "The ions of Si(NMe2)₄₋ₙ(OEt)ₙ, in the gas"], "method": {"structure": "The lowest form found of the neutral, a singlet, from starts that the learned potential OrbMol-v2 proposed. It was relaxed in ωB97X-D3(BJ), in PySCF.", "cross_section": "The binary-encounter-Bethe (BEB) model of Kim and Rudd (Phys. Rev. A 50, 3954), a formula with no fitted constant, on the binding and kinetic energies of Hartree–Fock orbitals from PySCF 2.15.1. Those are in def2-TZVP. The level with the largest share (100%) of the orbital that ωB97X-D3(BJ)'s ion lacks is moved to ωB97M-V's vertical ionisation energy, as is any that lies above that, and the others keep Hartree–Fock's energies, which are often too deep. The rates depend strongly on those levels, so they're rougher than the peak. It's the total over all the ions that a collision gives, but leaves out excitation followed by autoionisation. Orbitals of like energies are listed together. Atoms beyond Ne have that basis uncontracted, and SBKJC core potentials, after Huo and Kim (Chem. Phys. Lett. 319, 576). Ionisation from those cores is left out.", "on_G₀W₀'s_levels": "The same sum, on ωB97X-D3(BJ)'s orbitals in that basis, with their binding energies from PySCF's G₀W₀ (density-fitted, by analytic continuation), and with no level moved. Each estimates a band of the photoelectron spectrum, without spin–orbit coupling, though beyond about 20 eV a real band often breaks up into satellites. Levels that DFT puts deeper than 40 eV only keep DFT's energies, and are marked so. A level's make-up is Löwdin's, in the free atoms' orbitals.", "dipole_and_polarisability": "ωB97M-V without its VV10 term, in PySCF, with all electrons in x2c-TZVPPall and diffuse functions. The polarisability is the electronic part alone, from the dipole in small static fields."}, "checks_against_measurements": ["On 13 measured peak cross sections of main-group molecules (etchants, CO2 and halides of Si, Ga, Ge and Sn), BEB on Hartree–Fock's levels is off by a mean of 1.54 Å² (20.6%), and it misses the limits that were set beforehand (20% in values, 50% in their differences, and 85% of those with the right sign). Its mean signed error is -9.8%, and its largest is 3.71 Å². Its differences between related molecules are 38% off, and 10 of the 11 that are clearly not zero have the right sign. On those 13, BEB on G₀W₀'s levels is off by 22.7%, and misses the limits too. On 7 more (alcohols, oxides of nitrogen and C2H2), which are too few to judge, the two are off by 12.5% and 20.6%, or 16.1% and 19.5% with a rough value for SiMe4.", "The rates, and the cross sections away from the peak, aren't checked.", "On 240 measured photoelectron bands up to 20 eV, of 50 small closed-shell molecules with no metal (matched in order), G₀W₀ is off by a mean of 0.24 eV (1.6%) and at most 1.0 eV, which passes the limit of 3% that was set beforehand. On 58 measured first bands of closed shells, many with heavy atoms, G₀W₀ is off by a mean of 0.15 eV (1.3%) and at most 0.5 eV, which passes the limit of 3% that was set beforehand. Radicals' aren't checked.", "On 16 measured polarisabilities (of hydrides, halides, three metallocenes and OsO4), ωB97M-V is off by a mean of 0.31 Å³ (3.6%), which passes the limit of 6% that was set beforehand, as do its trends. It had no case like this one, so this counts as unchecked."], "vertical_ionisation_energy_eV": {"ωB97M-V": 7.78, "PBE0-D3(BJ)": 7.23, "r²SCAN-D4": 6.87, "B2GP-PLYP-D3(BJ)": 7.41}, "Hartree–Fock_orbitals_[binding_eV,kinetic_eV,electrons]": [[9.1, 43.3, 2, "moved to the ionisation energy"], [9.5, 42.0, 4], [9.7, 40.2, 2], [13.1, 37.3, 6], [13.6, 33.4, 8], [14.5, 27.8, 10], [15.9, 33.8, 8], [16.2, 29.0, 4], [16.7, 28.2, 4], [17.6, 27.6, 6], [18.9, 31.6, 2], [22.5, 38.9, 6], [23.9, 32.6, 2], [25.6, 36.8, 8], [32.0, 47.2, 6], [32.9, 43.2, 2], [305.9, 436.0, 16], [422.3, 601.8, 8]], "BEB_cross_section_Å²": {"8 eV": 0.0413, "10 eV": 0.608, "12 eV": 1.76, "15 eV": 4.11, "20 eV": 11.0, "30 eV": 21.8, "50 eV": 31.2, "70 eV": 33.4, "100 eV": 32.7, "200 eV": 26.1, "500 eV": 15.3, "1000 eV": 9.3}, "its_peak": {"eV": 76, "Å²": 33.5}, "BEB_rate_coefficient_for_Maxwellian_electrons_m³_per_s": {"kT = 2 eV": {"value": 9.7e-16, "with_the_methods'_highest_and_lowest_ionisation_energies": [9.7e-16, 1.4e-15]}, "kT = 3 eV": {"value": 6.7e-15, "with_the_methods'_highest_and_lowest_ionisation_energies": [6.7e-15, 8e-15]}, "kT = 5 eV": {"value": 4.1e-14, "with_the_methods'_highest_and_lowest_ionisation_energies": [4.1e-14, 4.5e-14]}, "kT = 10 eV": {"value": 2.2e-13, "with_the_methods'_highest_and_lowest_ionisation_energies": [2.2e-13, 2.3e-13]}}, "on_G₀W₀'s_levels": {"G₀W₀_levels_[binding_eV,kinetic_eV,electrons,make-up]": [[8.0, 44.4, 2, "76% N 2p"], [8.4, 42.9, 4, "69% N 2p"], [8.7, 41.0, 2, "72% N 2p, 20% H 1s"], [12.1, 38.4, 6, "36% N 2p, 31% C 2p"], [12.8, 33.8, 8, "53% C 2p, 34% H 1s"], [13.6, 28.4, 10, "56% C 2p, 36% H 1s"], [14.8, 34.0, 8, "50% C 2p, 26% N 2p"], [15.0, 29.9, 4, "51% C 2p, 25% H 1s"], [15.4, 29.2, 4, "50% C 2p, 23% H 1s"], [16.1, 27.9, 6, "43% C 2p, 28% N 2p"], [17.3, 32.6, 2, "34% C 2p, 30% N 2p"], [20.0, 40.1, 6, "31% H 1s, 23% C 2s"], [21.2, 32.4, 2, "26% N 2p, 24% C 2s"], [22.7, 37.9, 8, "47% C 2s, 31% H 1s"], [27.2, 47.9, 6, "44% N 2s, 25% C 2s"], [27.9, 43.3, 2, "45% N 2s, 21% C 2s"], [279.9, 435.5, 16, "99% C 1s", "DFT's"], [391.2, 601.3, 8, "100% N 1s", "DFT's"]], "BEB_cross_section_Å²": {"8 eV": 0.00203, "10 eV": 1.11, "12 eV": 2.44, "15 eV": 5.89, "20 eV": 14.3, "30 eV": 26.5, "50 eV": 36.3, "70 eV": 38.3, "100 eV": 37.1, "200 eV": 29.2, "500 eV": 17.0, "1000 eV": 10.3}, "its_peak": {"eV": 72, "Å²": 38.3}, "BEB_rate_coefficient_for_Maxwellian_electrons_m³_per_s": {"kT = 2 eV": 1.4e-15, "kT = 3 eV": 9.4e-15, "kT = 5 eV": 5.5e-14, "kT = 10 eV": 2.7e-13}, "agreement": "Its first level, at 7.99 eV, is 3% above ωB97M-V's vertical ionisation energy. Its peak is 14% above that on Hartree–Fock's levels, and its rate at kT = 3 eV is 40% above theirs."}, "in_ωB97M-V": {"dipole_moment_D": 0.0, "mean_polarisability_Å³": 23.6}, "atoms_in_ωB97X-D3(BJ)_Å": "Si 0.000 0.000 0.000; C -1.864 -1.041 1.772; N -0.990 0.053 1.407; C -1.251 1.266 2.153; H -1.800 -1.253 2.856; H -1.577 -1.957 1.237; H -2.926 -0.827 1.539; H -2.303 1.600 2.048; H -0.600 2.079 1.802; H -1.064 1.120 3.235; C -0.389 0.282 -2.751; N -0.840 0.542 -1.401; C -1.887 1.539 -1.330; H -1.204 -0.138 -3.373; H -0.037 1.204 -3.257; H 0.440 -0.439 -2.746; H -2.750 1.251 -1.960; H -2.248 1.644 -0.299; H -1.544 2.534 -1.676; C 2.002 1.008 1.666; N 1.341 1.010 0.378; C 2.086 1.712 -0.645; H 2.107 2.035 2.066; H 3.022 0.576 1.609; H 1.425 0.418 2.392; H 1.511 1.753 -1.579; H 3.060 1.228 -0.863; H 2.297 2.753 -0.336; C -0.362 -2.556 -1.067; N 0.489 -1.605 -0.384; C 1.666 -2.210 0.202; H -0.682 -3.381 -0.399; H 0.161 -3.018 -1.927; H -1.265 -2.058 -1.446; H 2.317 -1.440 0.639; H 1.412 -2.936 1.000; H 2.255 -2.751 -0.562", "run_times": ["ωB97X-D3(BJ) relaxations of a neutral species, with its vibrations, and its single points in four functionals and with spin–orbit coupling, and its ions at that structure, its Hartree–Fock orbitals and its dipole in small fields, in PySCF (37 atoms): 4,231 s on 16 vCPUs (AMD EPYC).", "ωB97X-D3(BJ) single points of a neutral and its cation, with the neutral's Hartree–Fock orbitals and G0W0 levels, in PySCF (37 atoms): 364 s on 16 vCPUs (AMD EPYC)."]}